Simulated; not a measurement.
{"formula": "AgZnF3", "space_group": "Cmcm", "property": "electric field gradients and quadrupole couplings", "method": {"name": "r²SCAN", "program": "dft", "known_error": "In our tests on 74 crystals, 83 quadrupole couplings of various elements lay typically 10% from the measured ones, and within 25% four times in five, though small ones can be far off."}, "notes": ["The gradients are for atoms at rest. Vzz is the tensor's principal value of largest size. A coupling is the size of eQVzz/h, for the isotope's tabulated quadrupole moment Q (Stone, IAEA, INDC(NDS)-0833, 2021). A site's number counts its element's sites in the structure's order.", "The remaining notes are on the crystal's structure and ground state.", "r²SCAN puts Cu's and Ag's filled d levels too high, so such a compound's gap is typically 1 to 2 eV too narrow, and can close."], "caution": "Some of these results are doubtful; see the notes after them.", "structure": {"cell": {"a": 3.966, "b": 16.81, "c": 3.972}, "sites": [["Ag", "4c", 0, 0.1733, 0.25], ["Zn", "4c", 0, 0.4267, 0.25], ["F", "4c", 0, 0.3088, 0.25], ["F", "4c", 0, 0.5532, 0.25], ["F", "4c", 0, 0.9199, 0.25]], "relaxed_in": "r²SCAN", "starting_structure": "a calculated one from the Alexandria database"}, "values": {"sites": {"Ag": {"Vzz_1e21_V_per_m2": 6.52, "asymmetry": 0.88}, "Zn": {"Vzz_1e21_V_per_m2": -1.73, "asymmetry": 0.29, "Vzz_axis": "along a (towards a neighbouring F)", "isotope": "67Zn", "quadrupole_coupling_size_MHz": 5.1, "highest_NQR_line_MHz": 1.51}, "F1": {"Vzz_1e21_V_per_m2": 7.41, "asymmetry": 0.21}, "F2": {"Vzz_1e21_V_per_m2": -7.31, "asymmetry": 0.74}, "F3": {"Vzz_1e21_V_per_m2": 8.5, "asymmetry": 0.26}}}, "ground_state": {"method": "r²SCAN", "program": "dft", "energy_above_hull_meV_per_atom": 55, "magnetic_order": "none"}, "notes_on_the_results": {"notes": ["Where the asymmetry is near 1, Vzz's sign and axis say little.", "The remaining notes are on the crystal's structure and ground state.", "The crystal lies 55 meV per atom above another structure of this formula, one built by analogy in space group R-3c."]}, "run_times": {"this_property": ["r²SCAN single point with electric field gradients (10 atoms, 320 k-points): 8 s on 4 vCPUs (AMD EPYC)."]}}